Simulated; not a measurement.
{"formula": "Sr2HgUS5", "space_group": "Cmc2_1", "property": "Bader charges", "method": {"name": "r²SCAN+rVV10, with Bader's analysis of the density", "program": "our DFT code", "known_error": "In our tests on over 100 crystals, our DFT code's and VASP's mean charges of an element differed by 0.01 e in the median, and by about 0.3 e at most, in perchlorates, where our DFT code's match a calculation with all the electrons."}, "notes": ["Sites are numbered by element in the order of the structure's list, and are given only where an element's atoms differ by 0.05 e or more.", "A Bader charge is not an oxidation state: in a salt it's usually smaller, and in an alloy it also counts how the atoms share the space.", "Our own script averages the atoms' charges, and gives any maximum of the density on a bond between two like atoms of a non-metal or metalloid to those atoms.", "The values leave out spin–orbit coupling.", "The remaining notes are on the crystal's structure and ground state.", "A partly filled 5f shell has several states in r²SCAN, and a calculation can end in one that is up to 0.1 eV per atom above the lowest, with another gap and another ranking of the magnetic orders.", "The ground state's moments on uranium are the spins alone, without the orbital moments that spin–orbit coupling brings. The real moments on uranium, and their order, may be quite different, or they may vanish.", "r²SCAN puts the filled 5f levels of uranium too high and the empty ones too low, so the real gap may be much wider than r²SCAN's.", "The ground state leaves out spin–orbit coupling, which may narrow its gap.", "r²SCAN+rVV10 can choose the wrong magnetic order, or give one to a crystal that really has none."], "caution": "The crystal's structure or ground state is in some doubt; see the notes after the results.", "values": {"mean_charges_e": {"Sr": 1.56, "Hg": 0.48, "U": 2.09, "S": -1.14}, "charges_of_unlike_sites_e": {"S1": -0.84, "S2": -1.24, "S3": -1.22, "S4": -1.29, "S5": -1.09}, "mean_basin_volumes_Å3": {"Sr": 19.0, "Hg": 22.7, "U": 19.5, "S": 28.2}}, "structure": {"cell": {"a": 4.08, "b": 17.399, "c": 12.463}, "sites": [["Sr", "4a", 0, 0.1097, 0], ["Sr", "4a", 0, 0.1266, 0.3749], ["Hg", "4a", 0, 0.463, 0.2341], ["U", "4a", 0, 0.208, 0.6722], ["S", "4a", 0, 0.0564, 0.6196], ["S", "4a", 0, 0.2861, 0.0268], ["S", "4a", 0, 0.3028, 0.3194], ["S", "4a", 0, 0.3597, 0.6825], ["S", "4a", 0, 0.4958, 0.9193]], "relaxed_in": "r²SCAN+rVV10", "starting_structure": "a calculated one from the Alexandria database"}, "ground_state": {"method": "r²SCAN+rVV10", "program": "our DFT code", "energy_above_hull_meV_per_atom": 25, "magnetic_order": "ferromagnetic", "kind_of_order_is_decided_in_this_method": false}, "notes_on_the_results": {"notes": ["The remaining notes are on the crystal's structure and ground state.", "The magnetic order is undecided, since the lowest states are too close to rank with confidence."]}, "run_times": {"this_property": ["Our DFT code, r²SCAN+rVV10 single point with Bader charges (18 atoms, 192 k-points, spin-polarised): 5.9 min on 16 vCPUs (Intel Xeon)."]}}